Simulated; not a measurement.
{"formula": "AgAl11O17", "space_group": "Ama2", "property": "relaxed structure and formation energy", "method": {"name": "r²SCAN", "program": "dft", "known_error": "On oxides and halides in our tests, it missed measured formation enthalpies by 0.07 eV per atom and volumes by 1% on average. Its competing phases and elements may have used any of our builds. Put on one zero, their energies agreed within 0.13 meV per atom in nine of ten, but about one magnetic run in fifty ended in another state."}, "notes": ["DFT took every step of the relaxation. No distortion of lower symmetry was looked for, except any that an order of spins or orbitals brings, so the crystal may be unstable against one.", "The hull is built from a list of measured and predicted phases of these elements, in the same method. Most of those were relaxed by a learned potential and then loosely by DFT, which in a few left the potential's cell as it was.", "In our tests the cohesive energies of 22 transition metals missed by 0.4 eV per atom on average, and a compound carries its elements' errors in proportion.", "A label such as Al1 counts that element's sites, in the structure's order.", "The formation energy is relative to fcc Ag, fcc Al and O₂ molecules.", "r²SCAN puts Cu's and Ag's filled d levels too high, so such a compound's gap is typically 0.8 to 1.5 eV too narrow, and can close."], "caution": "Some of these results are doubtful; see the notes after them.", "values": {"formation_energy_eV_per_atom": -3.11, "energy_above_hull_meV_per_atom": 43, "cohesive_energy_eV_per_atom": 6.24, "band_gap_eV": 3.64, "gap_is_direct": false, "least_direct_gap_eV": 3.73, "density_g_per_cm3": 3.67, "volume_Å3_per_atom": 10.56, "magnetic_order": "none", "dimensions_of_bonding": 3, "is_polar": true, "nearest_neighbours_Å": {"Al–O": 1.69, "Ag–O": 2.58}, "neighbours": {"Ag": "7 O (1 at 2.58, 2 at 2.61 and 4 at 3.01 Å) [2 more O at 3.60 to 3.61 Å]", "Al1, Al3 and Al5": "6 O at 1.80 to 2.03 Å [AlO₆ octahedron, uneven bonds, angles 81 to 101°]", "Al2": "4 O (3 at 1.80 and 1 at 1.81 Å) [AlO₄ tetrahedron]", "Al4": "6 O at 1.80 to 2.05 Å [AlO₆ octahedron, uneven bonds, angles 80 to 102°]", "Al6": "4 O (1 at 1.69, 2 at 1.77 and 1 at 1.78 Å) [AlO₄ tetrahedron, angles 106 to 115°]", "O1": "2 Al at 1.69 Å (168° apart) and 1 Ag at 2.58 Å", "O2, O3, O4 and O5": "4 Al at 1.80 to 2.05 Å", "O6": "3 Al at 1.80 Å", "O7 and O8": "3 Al at 1.77 to 1.82 Å and 1 Ag at 3.01 Å", "O9": "3 Al (1 at 1.78 and 2 at 1.83 Å) and 1 Ag at 2.61 Å"}, "shortest_distances_of_other_pairs_Å": {"Al–Al": 2.78, "Ag–Al": 3.23}, "lowest_mixture_of_other_formulas": [{"formula": "Al2O3", "space_group": "R-3c", "share_of_atoms": 0.862, "formation_energy_eV_per_atom": -3.308, "structure_is_from": "the Materials Project"}, {"formula": "AgAlO2", "space_group": "P6_3/mmc", "share_of_atoms": 0.138, "formation_energy_eV_per_atom": -2.182, "structure_is_from": "the Materials Project"}], "energy_above_that_mixture_meV_per_atom": 43}, "structure": {"cell": {"a": 22.576, "b": 9.696, "c": 5.597}, "sites": [["Ag", "4b", 0.25, 0.1911, -0.0206], ["Al", "4a", 0, 0, 0.4062], ["Al", "8c", 0.0248, 0.3333, 0.4048], ["Al", "8c", 0.1064, 0.0832, 0.154], ["Al", "8c", 0.1076, 0.0839, 0.6566], ["Al", "8c", 0.1064, 0.3328, 0.9044], ["Al", "8c", 0.1756, 0.3334, 0.4053], ["O", "4b", 0.25, 0.3244, 0.378], ["O", "8c", 0.0498, 0.1572, 0.4049], ["O", "8c", 0.0498, 0.4212, 0.1408], ["O", "8c", 0.0496, 0.4214, 0.6694], ["O", "8c", 0.0555, 0.1664, 0.9044], ["O", "8c", 0.1412, -0.0001, 0.4048], ["O", "8c", 0.1459, 0.2493, 0.6596], ["O", "8c", 0.1459, 0.0026, 0.9064], ["O", "8c", 0.1453, 0.2484, 0.1504]], "relaxed_in": "r²SCAN", "before_relaxation": {"source": "a calculated one from the Alexandria database", "space_group": "Ama2", "cell": {"a": 22.805, "b": 9.789, "c": 5.654}, "sites": [["Ag", "4b", 0.25, 0.1351, 0], ["Al", "4a", 0, 0, 0.4063], ["Al", "8c", 0.0247, 0.3336, 0.4053], ["Al", "8c", 0.1059, 0.084, 0.1543], ["Al", "8c", 0.1073, 0.0846, 0.656], ["Al", "8c", 0.1073, 0.3329, 0.904], ["Al", "8c", 0.1755, 0.3338, 0.4049], ["O", "4b", 0.25, 0.338, 0.3913], ["O", "8c", 0.0494, 0.1575, 0.4046], ["O", "8c", 0.05, 0.4216, 0.1417], ["O", "8c", 0.0496, 0.4221, 0.6689], ["O", "8c", 0.0556, 0.1669, 0.905], ["O", "8c", 0.1411, 0.0007, 0.4044], ["O", "8c", 0.1451, 0.2498, 0.6568], ["O", "8c", 0.1462, 0.0041, 0.9064], ["O", "8c", 0.146, 0.248, 0.1505]]}}, "notes_on_the_results": {"notes": ["The crystal's relaxation moved far from the starting structure.", "Through its 7 O, Ag shares edges with 8 Al, and corners with 4 Al. Through its 4 to 6 O, each Al shares edges with 0 to 1 Ag and 0 to 6 Al, and corners with 0 to 2 Ag and 5 to 12 Al (Al–O–Al 122 to 168°).", "Another structure of this formula, one from the Materials Project in space group Cmcm, lies 1 meV per atom below the crystal, which counts as a tie, and has nearly the same volume.", "No moments survive from a start with parallel spins.", "The band gap is indirect, from the zone-boundary point k = (0, 0.5, 0.5) to Γ. The least direct gap lies at Γ. Here k is in the reciprocal axes of the conventional cell."]}, "run_times": {"relaxation_and_ground_state": ["The learned potential PET-MAD, first guess at the structure, which DFT may not use (58 atoms): 17 s on 4 vCPUs (Intel Xeon).", "r²SCAN single point, 2 runs (58 atoms, 16 k-points, spin-polarised): 18 s each on 16 vCPUs (AMD EPYC).", "r²SCAN relaxation, 6 runs (58 atoms): from 16 s (12 k-points, 3 steps) to 42 s (96 k-points, 2 steps) on 16 vCPUs (AMD EPYC), summing to 2.6 min.", "r²SCAN single point with band energies, 2 runs (58 atoms, 16 k-points): 30 s (bands at 19 k-points) and 54 s (bands at 48 k-points) on 16 vCPUs (AMD EPYC).", "Together these used 75 vCPU-minutes."]}}